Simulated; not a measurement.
{"formula": "MgSO4", "space_group": "Cmcm", "property": "vacancy", "of": {"defect": "O vacancy", "site": ["O", "8f", 0, 0.2493, 0.0621], "charge": 0}, "method": {"name": "r²SCAN supercell, relaxed in a fixed cell", "program": "dft", "known_error": "In 25 pure metals the vacancy's energy was 0.3 eV from the measured one on average and up to 1.1 eV off, and O's in twelve oxides 0.8 eV and up to 1.9; no alloy or metallic compound was checked, and of magnetic compounds only two oxides, whose O vacancies were 0.3 and 0.9 eV too high."}, "notes": ["It is in a supercell of 96 atoms that repeats every 10.4 Å.", "In the compound the chemical potential of O is at most its element's, and wherever it is lower, the vacancy costs less by as much.", "Only the neutral defect was calculated, though in a crystal with a gap a charged one may cost less.", "An element's sites are numbered in the order in which the structure lists them.", "The remaining notes are on the crystal's structure and ground state.", "The gap in r²SCAN is typically 20 to 30% too narrow, by our tests."], "structure": {"cell": {"a": 5.184, "b": 7.899, "c": 6.464}, "sites": [["Mg", "4a", 0, 0, 0], ["S", "4c", 0, 0.351, 0.25], ["O", "8f", 0, 0.2493, 0.0621], ["O", "8g", 0.2346, 0.4622, 0.25]], "relaxed_in": "r²SCAN", "starting_structure": "a measured one from the Crystallography Open Database"}, "values": {"formation_energy_with_its_atom_put_in_its_element_eV": 2.96, "the_same_with_no_atom_moved_eV": 3.35, "element_as": "O₂ molecules", "change_of_net_moment_muB": 0.0}, "ground_state": {"method": "r²SCAN", "program": "dft", "energy_above_hull_meV_per_atom": 0, "magnetic_order": "none"}, "notes_on_the_results": {"notes": ["Of the sites that DFT relaxed, the cheapest is O1.", "Relaxing moves the nearest atom, S, by 0.16 Å inwards.", "The crystal's gap in r²SCAN is 6.59 eV, and the vacancy leaves 2.0 electrons in it, about 0.7 eV above the valence band. Further filled levels lie up to about 0.1 eV above the valence band.", "A learned potential (PET-OMat) gave DFT its first guesses, and found no other low minimum by pushing the atoms around this vacancy. Also relaxed: O2, 0.80 eV higher (its largest move is Mg's 0.19 Å and its highest filled level lies about 1.1 eV above the valence band)."]}, "run_times": {"this_property": ["The learned potential PET-OMat, relaxations of a supercell with a vacancy (95 atoms, 2 defect positions): 98 s on 16 vCPUs (AMD EPYC).", "r²SCAN relaxation in a fixed cell, 3 runs (8 k-points, 5 steps): from 23 s to 27 s (both of those: 95 atoms) on 16 vCPUs (AMD EPYC), summing to 74 s.", "r²SCAN single point, 7 runs (95 atoms): from 13 s (8 k-points) to 37 s (8 k-points, spin-polarised) on 16 vCPUs (AMD EPYC), summing to 3.0 min.", "r²SCAN single point, 2 runs (12 atoms): 5 s (64 k-points) and 6 s (128 k-points) on 4 vCPUs (AMD EPYC).", "Together these used 95 vCPU-minutes.", "Its runs, timed or not, include those on the perfect crystal, but not any shared ones behind its element's energy."]}}